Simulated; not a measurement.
{"series": "Defects on Zn's site in ZnSe, at a charge of +1, as scatterers of heat", "what_changes": "the guest", "about": "These values are gathered from the members' own records, and the series may have further members that aren't given here. A pair of members is compared in the methods that have both. The methods disagree on it if two put it in opposite orders, each by more than any stated margin, and it's otherwise too close to tell if one is within that margin. Signs are counted likewise. A percentage is null where the mean size is within the margin. Agreement between methods doesn't show that they're right.", "quantities": [{"quantity": "the thermal resistivity that 1e20 defects per cm³ add at 300 K, in m K/kW", "methods_and_checks": ["Each value is from VASP's force constants in that method, our T-matrix for one defect, and phono3py's Boltzmann equation, with our own sum over the three lowest branches. HSE06 and PBEsol take part of their force constants from r²SCAN, so the three aren't independent. Scattering by free carriers is left out, and for dopants that give them the measured added resistivity is typically four times r²SCAN's. For other impurities r²SCAN's is typically off by a factor of 1.6, either way. Both missed our pass mark of 1.5. Defects nearly always lower the conductivity, so the tally of signs says little here."], "members": [{"member": "B", "r²SCAN": 13.7, "HSE06": 14.9, "PBEsol": 11.6}, {"member": "Al", "r²SCAN": 7.44, "HSE06": 8.28, "PBEsol": 5.42}, {"member": "P", "note": "It's rough in HSE06, for a reason that its own record gives.", "r²SCAN": 62.7, "HSE06": 87.2, "PBEsol": 52.8}, {"member": "Ga", "r²SCAN": 3.47, "HSE06": 4.13, "PBEsol": 2.67}, {"member": "As", "r²SCAN": 35.2, "HSE06": 41.8, "PBEsol": 31.1}, {"member": "In", "r²SCAN": 7.92, "HSE06": 7.91, "PBEsol": 6.94}, {"member": "Sb", "r²SCAN": 47.3, "HSE06": 51.9, "PBEsol": 44.8}], "agreement": {"all methods": {"on_each_member's_sign": {"agree": 7, "disagree": 0}, "on_each_pair's_order": {"agree": 20, "disagree": 1}}, "HSE06 against r²SCAN": {"on_each_member's_sign": {"agree": 7, "disagree": 0}, "on_each_pair's_order": {"agree": 20, "disagree": 1}, "mean_difference": 5.48, "mean_absolute_difference_as_percent_of_the_mean_size": 21.6, "mean_absolute_difference_in_changes_between_members_as_percent_of_their_mean_size": 31.3}, "PBEsol against r²SCAN": {"on_each_member's_sign": {"agree": 7, "disagree": 0}, "on_each_pair's_order": {"agree": 21, "disagree": 0}, "mean_difference": -3.2, "mean_absolute_difference_as_percent_of_the_mean_size": 12.6, "mean_absolute_difference_in_changes_between_members_as_percent_of_their_mean_size": 11.9}}}, {"quantity": "the fall in the conductivity, as a mean over directions, at 300 K with 1e20 defects per cm³, in per cent", "methods_and_checks": ["Each value is from VASP's force constants in that method, our T-matrix for one defect, and phono3py's Boltzmann equation, with our own sum over the three lowest branches. HSE06 and PBEsol take part of their force constants from r²SCAN, so the three aren't independent. Scattering by free carriers is left out, and for dopants that give them the measured added resistivity is typically four times r²SCAN's. For other impurities r²SCAN's is typically off by a factor of 1.6, either way. Both missed our pass mark of 1.5. Defects nearly always lower the conductivity, so the tally of signs says little here."], "members": [{"member": "B", "r²SCAN": 20.4, "HSE06": 21.1, "PBEsol": 17.8}, {"member": "Al", "r²SCAN": 12.2, "HSE06": 12.9, "PBEsol": 9.2}, {"member": "P", "note": "It's rough in HSE06, for a reason that its own record gives.", "r²SCAN": 53.9, "HSE06": 60.9, "PBEsol": 49.7}, {"member": "Ga", "r²SCAN": 6.1, "HSE06": 6.9, "PBEsol": 4.7}, {"member": "As", "r²SCAN": 39.6, "HSE06": 42.8, "PBEsol": 36.8}, {"member": "In", "r²SCAN": 12.9, "HSE06": 12.4, "PBEsol": 11.5}, {"member": "Sb", "r²SCAN": 46.8, "HSE06": 48.1, "PBEsol": 45.5}], "agreement": {"margin": 1.0, "all methods": {"on_each_member's_sign": {"agree": 7, "disagree": 0}, "on_each_pair's_order": {"agree": 20, "disagree": 0, "too_close_to_tell": 1}}, "HSE06 against r²SCAN": {"on_each_member's_sign": {"agree": 7, "disagree": 0}, "on_each_pair's_order": {"agree": 20, "disagree": 0, "too_close_to_tell": 1}, "mean_difference": 1.89, "mean_absolute_difference_as_percent_of_the_mean_size": 7.4, "mean_absolute_difference_in_changes_between_members_as_percent_of_their_mean_size": 11.7}, "PBEsol against r²SCAN": {"on_each_member's_sign": {"agree": 7, "disagree": 0}, "on_each_pair's_order": {"agree": 20, "disagree": 0, "too_close_to_tell": 1}, "mean_difference": -2.39, "mean_absolute_difference_as_percent_of_the_mean_size": 8.7, "mean_absolute_difference_in_changes_between_members_as_percent_of_their_mean_size": 5.6}}}, {"quantity": "the guest's mean stiffness against being moved alone, as a change in per cent from that of the atom that it replaces", "methods_and_checks": ["Each value is from VASP's force constants in that method, our T-matrix for one defect, and phono3py's Boltzmann equation, with our own sum over the three lowest branches. HSE06 and PBEsol take part of their force constants from r²SCAN, so the three aren't independent. Scattering by free carriers is left out, and for dopants that give them the measured added resistivity is typically four times r²SCAN's. For other impurities r²SCAN's is typically off by a factor of 1.6, either way. Both missed our pass mark of 1.5."], "members": [{"member": "B", "r²SCAN": 51.0, "HSE06": 67.0, "PBEsol": 52.0}, {"member": "Al", "r²SCAN": 67.0, "HSE06": 70.0, "PBEsol": 57.0}, {"member": "P", "note": "It's rough in HSE06, for a reason that its own record gives.", "r²SCAN": -2.0, "HSE06": 10.0, "PBEsol": 0.0}, {"member": "Ga", "r²SCAN": 52.0, "HSE06": 55.0, "PBEsol": 43.0}, {"member": "As", "r²SCAN": 17.0, "HSE06": 28.0, "PBEsol": 17.0}, {"member": "In", "r²SCAN": 50.0, "HSE06": 54.0, "PBEsol": 42.0}, {"member": "Sb", "r²SCAN": 23.0, "HSE06": 30.0, "PBEsol": 20.0}], "agreement": {"margin": 2.0, "all methods": {"on_each_member's_sign": {"agree": 6, "disagree": 0, "too_close_to_tell": 1}, "on_each_pair's_order": {"agree": 17, "disagree": 0, "too_close_to_tell": 4}}, "HSE06 against r²SCAN": {"on_each_member's_sign": {"agree": 6, "disagree": 0, "too_close_to_tell": 1}, "on_each_pair's_order": {"agree": 17, "disagree": 0, "too_close_to_tell": 4}, "mean_difference": 8.0, "mean_absolute_difference_as_percent_of_the_mean_size": 21.4, "mean_absolute_difference_in_changes_between_members_as_percent_of_their_mean_size": 21.0}, "PBEsol against r²SCAN": {"on_each_member's_sign": {"agree": 6, "disagree": 0, "too_close_to_tell": 1}, "on_each_pair's_order": {"agree": 18, "disagree": 0, "too_close_to_tell": 3}, "mean_difference": -3.86, "mean_absolute_difference_as_percent_of_the_mean_size": 12.6, "mean_absolute_difference_in_changes_between_members_as_percent_of_their_mean_size": 21.0}}}]}